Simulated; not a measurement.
{"formula": "Mn5V2O8(OH)4", "space_group": "C2/m", "property": "magnetic ground state among collinear orders", "method": {"name": "r²SCAN+U (U = 1.7 eV on Mn and 1 eV on V)", "program": "dft", "known_error": "On oxides and halides with a U in our tests, it told rightly whether a magnet has a net moment or is an antiferromagnet in 158 of 184, missed measured ordered moments by 0.3 μB on average, and gave an order to 10 of 11 that really have none. Its competing phases and elements may have used any of our builds. Put on one zero, their energies agreed within 0.13 meV per atom in nine of ten, but about one magnetic run in fifty ended in another state."}, "notes": ["The moments are spins alone, and a site's is that within a sphere whose radius is about 0.4 of its atom's shortest bond.", "A label such as Mn1 counts that element's sites, in the structure's order.", "In our tests on oxides of divalent Mn or Ni, the gap in r²SCAN with a U was mostly too narrow, by up to 1.8 eV."], "caution": "Some of these results are doubtful; see the notes after them.", "values": {"magnetic_order": "antiferromagnetic", "kind_of_order_is_decided_in_this_method": true, "net_moment_μB_per_formula_unit": 0.0, "site_moments_μB": {"Mn1": [4.23, -4.23], "Mn2": [4.17, -4.17], "Mn3": [4.15, -4.15]}, "list_of_orders": [{"order": "the ground state's order (spins opposed in all of the Mn2–Mn2 pairs at 2.93 Å, all of the Mn2–Mn3 pairs at 3.12 Å, all of the Mn1–Mn3 pairs at 3.22 Å and half of the Mn3–Mn3 pairs at 4.96 Å)", "energy_meV_per_magnetic_atom": -26}, {"order": "spins opposed in all of the Mn2–Mn2 pairs at 2.93 Å, all of the Mn2–Mn3 pairs at 3.12 Å, half of the Mn1–Mn3 pairs at 3.22 Å and none of the Mn3–Mn3 pairs at 4.96 Å", "energy_meV_per_magnetic_atom": -23}, {"order": "spins opposed in all of the Mn2–Mn2 pairs at 2.93 Å, all of the Mn2–Mn3 pairs at 3.12 Å, half of the Mn1–Mn3 pairs at 3.22 Å and all of the Mn3–Mn3 pairs at 4.96 Å", "energy_meV_per_magnetic_atom": -23}, {"order": "parallel spins", "energy_meV_per_magnetic_atom": 0}]}, "structure": {"cell": {"a": 9.624, "b": 9.55, "c": 5.363, "beta": 97.79}, "sites": [["Mn", "2a", 0, 0, 0], ["Mn", "4g", 0, 0.3486, 0], ["Mn", "4h", 0, 0.1833, 0.5], ["V", "4i", 0.3101, 0, 0.4492], ["O", "4i", 0.1272, 0, 0.3859], ["O", "4i", 0.3763, 0, 0.1656], ["O", "8j", 0.1074, 0.1754, 0.8646], ["O", "8j", 0.1332, 0.3545, 0.3761], ["H", "8j", 0.206, 0.1726, 0.8459]], "relaxed_in": "r²SCAN+U (U = 1.7 eV on Mn and 1 eV on V)", "starting_structure": "a calculated one from the Materials Project"}, "ground_state": {"method": "r²SCAN+U", "program": "dft", "energy_above_hull_meV_per_atom": 0}, "notes_on_the_results": {"notes": ["By their coarse meshes of k-points, the list's energies can be several meV off.", "Spins are opposed in all of the Mn2–Mn2 pairs at 2.89 Å and in all of the Mn2–Mn3 pairs at 3.11 Å. The spins form alternating (110) layers, 1.1 to 2.0 Å apart.", "This is the lowest state found from 31 collinear starts. The list's distances and energies, per Mn, are from rougher runs with fewer k-points, on the structure relaxed from parallel spins. With the two compared states relaxed and with the full k-points, this state lies 27 meV per Mn below parallel spins. The list leaves out further states, from −21 up."]}}